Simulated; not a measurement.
{"formula": "Ca2ZnO3", "space_group": "Cmc2_1", "property": "point defect", "of": {"defect": "N on O's site", "site": ["O", "4a", 0, 0.3683, 0.051]}, "method": {"name": "r²SCAN supercell at one k-point, searched from several starting structures in PBEsol, corrected for its size, and set against HSE06's band edges", "program": "VASP 6.6.1, with our DFT code for the band edges and the permittivity, and pydefect 0.10.1 for the correction", "known_error": "Twenty-four acceptors' levels were 0.26 eV from measured ones on average, and mostly too deep; formation energies were 0.5 eV off for Schottky and Frenkel pairs, nearly all in halides, and a like calculation of neutral oxygen vacancies was 0.8 eV off."}, "notes": ["The remaining notes are on the crystal's structure and ground state.", "The gap in r²SCAN is typically 20 to 30% too narrow, by our tests."], "caution": "Some of these results are doubtful; see the notes after them.", "values": {"host_band_gap_eV": 4.07, "stable_charges": [3, 2, 0, -1], "transition_levels": [{"charges": "+3/+2", "above_valence_band_eV": 0.43, "below_conduction_band_eV": 3.64}, {"charges": "+2/0", "above_valence_band_eV": 1.41, "below_conduction_band_eV": 2.66}, {"charges": "0/-1", "above_valence_band_eV": 2.2, "below_conduction_band_eV": 1.87}], "formation_energy_with_fermi_level_at_valence_band_top_eV": {"+3": -0.35, "+2": 0.08, "+1": 1.67, "0": 2.9, "-1": 5.09}, "formation_energy_with_fermi_level_in_mid_gap_eV": 2.9, "growth_for_these_energies": {"favours_the_defect": "most", "chemical_potentials_from_elements_at_0_K_eV": {"N": -1.03, "O": -3.27}, "in_equilibrium_with": ["the phases into which the crystal would decompose, in its place", "N₂ gas at 1000 K and 1 bar", "elemental Zn", "solid ZnO from the Materials Project"]}, "unpaired_electrons": {"+3": 2, "+2": 1, "0": 1, "-1": 0}, "capture_of_a_carrier": {"charge_before": -1, "captures": "hole", "zero_phonon_line_eV": 2.2, "relaxation_energy_eV": 0.87, "mean_phonon_energy_meV": 49, "huang_rhys_factor": 17.7, "classical_barrier_to_nonradiative_capture_eV": 0.51, "emission_peak_if_radiative_eV": 1.33, "emission_width_at_300_K_eV": 0.56}}, "structure": {"cell": {"a": 11.246, "b": 6.483, "c": 4.83}, "sites": [["Ca", "8b", 0.1601, 0.1772, 0], ["Zn", "4a", 0, 0.3382, 0.4701], ["O", "4a", 0, 0.3683, 0.051], ["O", "8b", 0.1536, 0.1766, 0.5095]], "relaxed_in": "r²SCAN", "starting_structure": "a calculated one from the Alexandria database"}, "ground_state": {"method": "r²SCAN", "program": "our DFT code", "energy_above_hull_meV_per_atom": 100, "magnetic_order": "none"}, "notes_on_the_results": {"notes": ["Charges from +3 to −1 were calculated, in a supercell of 72 atoms whose images lie 9.7 Å apart. There, at one mean-value k-point, away from Γ, VASP relaxed 19 defect structures with PBEsol, and then, with r²SCAN, the best at each charge that the defect held. A relaxation stops, often at its first step in the second functional, once it is predicted to gain under 4 meV more in the first or 8 meV in the second, and that gain is counted. One that runs out of steps may have up to 50 meV left. The size correction (after Kumagai and Oba) uses a static permittivity of 7.1 to 13.7 by axis. Of two sites it is on the one that is lowest at a charge of −1, by 0.15 eV in PBEsol. Its other charges were started only there, and on another site its levels may differ.", "Aligned by the mean electrostatic potential, HSE06's valence-band top lies 0.79 eV below r²SCAN's, and its conduction-band bottom 0.32 eV above r²SCAN's, whose gap is 2.96 eV with the supercell's settings. Unless it is said below, a deep level stays put while those edges move, so its depth changes by that edge's shift.", "The level (+2/0) takes more than one electron at once (negative U), and there the charge +1 lies 0.18 eV higher.", "At a charge of −1, it has 3 Zn at 1.91 to 2.27 Å and 2 Ca at 2.24 Å, where O had 2 Zn at 1.94 to 2.03 Å and 2 Ca at 2.20 Å. At a charge of 0, with one unpaired electron and 74% of the atoms' spin on one N, it has 2 Zn at 1.92 to 2.04 Å and 2 Ca at 2.29 Å, where O had 2 Zn at 1.94 to 2.03 Å and 2 Ca at 2.20 Å. At a charge of +2, with one unpaired electron and 68% of the atoms' spin on one N, it has 1 O at 1.39 Å and 1 Zn at 1.96 Å, where O had 2 Zn at 1.94 to 2.03 Å and 2 Ca at 2.20 Å (of which 2 Ca are now 2.56 Å away and 1 Zn is now 2.41 Å away), and lies 0.7 Å off the site, and one O atom has moved 0.9 Å towards the defect's site. At a charge of +3, with two unpaired electrons and 86% of the atoms' spin on one N and one O, it has 1 O at 1.28 Å and 1 Zn at 2.08 Å, where O had 2 Zn at 1.94 to 2.03 Å and 2 Ca at 2.20 Å (of which 2 Ca are now 2.73 Å away and 1 Zn is now 2.50 Å away), and lies 0.9 Å off the site, and one O atom has moved 0.8 Å towards the defect's site.", "These energies put the crystal 100 meV per atom above its competing phases of other formulas, so it is taken as level with them, which narrows the chemical potentials' range or fixes them.", "At a charge of −1 the defect can capture a hole from the valence-band top, which frees 2.20 eV. The atoms then move, by 3.4 amu^½ Å in mass-weighted distance, and give 0.87 eV to phonons, so the emission peaks at 1.33 eV. Of that relaxation, 0.37 eV is the correction for the cell's size, mostly for the ions' polarisation beyond it. The motion and its forces are only those within the cell. By the forces that set off that motion, the phonons' mean energy is 49 meV, and so the Huang–Rhys factor is 18. That makes the band 0.48 eV wide at half its height in the cold, and 0.56 eV at 300 K. The two states' parabolas cross 0.51 eV up, which is the classical barrier to capture without light. Any error in HSE06's gap passes into these energies. Stiff modes rule the phonons' mean energy, so the Huang–Rhys factor is a lower bound. The hole is taken from its band's edge, though by this method it first traps itself in this crystal, by 0.57 eV, which would lower the zero-phonon line by as much. In our tests in GaN, this method's emission peaks were 0.15 to 0.9 eV too low.", "N₂ and O₂ are taken as no richer than at 1000 K and 1 bar, and all else is at 0 K. With the Fermi level less than 0.12 eV above the valence-band top its energy is below zero, so it would form until it had pushed the Fermi level back. No growth is in equilibrium with so unstable a crystal. Its own atoms' chemical potentials are on average 0.10 eV higher than those that are used, and one element's may be many times that, which would shift the formation energies, but not the levels.", "The size correction reaches 1.9 eV, so the energy at a charge of +3 is less sure. The level (+3/+2) lies inside r²SCAN's own valence band, and would leave the gap if it moved with that edge to HSE06's. By this method, the last hole at a charge of +3 is bound hardly more deeply, if at all, than one that traps itself in the perfect crystal, which gains 0.57 eV with its self-interaction avoided. So it may belong or pass to the host, and that charge may not be stable. Each charge's spin was chosen at a k-point that splits degenerate levels, and in PBEsol unless another came close there, so a higher one may be the true one. Only the nearest neighbours are listed, so longer bonds may be left out. HSE06 often makes so wide a gap too narrow, by a few tenths of an eV or, in the widest, by over 2 eV, so levels may lie further from one edge or both than is given, and one just inside the true gap may be missed. The edges' error also passes into the formation energies of charged states, and of those with a shallow or localised carrier.", "Another form of this crystal is 2 meV per atom lower, so this one may be unstable to a distortion that this supercell can't hold."]}, "run_times": {"this_property": ["Our DFT code, r²SCAN single point (12 atoms, 48 k-points): 9 s on 4 vCPUs (AMD EPYC).", "Our DFT code, HSE06 single point with band energies (12 atoms, 48 k-points, bands at 1 k-point): 50 s on 16 vCPUs (AMD EPYC).", "Our DFT code, r²SCAN single point with band energies (12 atoms, 150 k-points, bands at 4 k-points): 14 s on 4 vCPUs (AMD EPYC).", "Our DFT code, r²SCAN DFPT Γ-point phonons, permittivity and Born charges with their ground state (12 atoms, 48 k-points, further k-points of its own for the field's response): 32 s on 16 vCPUs (AMD EPYC).", "pydefect, finite-size charge corrections, 22 runs: 2 to 3 s each on 4 vCPUs, summing to 46 s.", "Its runs, timed or not, include those on the perfect crystal, and any on an element, but not those behind its hull of competing phases."]}}